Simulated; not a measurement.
{"film": "amorphous In–Ga–Zn oxide (In:Ga:Zn = 4:2:3)", "defect": "one H in an oxygen vacancy", "method": "Plane-wave PAW DFT in VASP 6.6.1, with the potentials In_d, Ga_d_GW, Zn, O and H, at 450 eV, in a periodic amorphous cell of about 72 metal atoms, made self-consistent at the one k-point (¼, ¼, ¼). Each run begins with a rough one in PBEsol, which in a charged cell gives a BRMIX warning, as it starts from neutral atoms. Every run is a single point at a structure that r²SCAN relaxed in our DFT code, in a cell that a learned potential had quenched. A defect's structure is a minimum from a search about one site. It needn't be the lowest there, nor its charge the stable one. The cell has one defect for about 100 O, and a uniform background cancels any charge. Its O are matched to the perfect film's by the least movement, which also names any vacant site, and a distance from the defect is from the nearest of that site and its H. r²SCAN and LAK are meta-GGAs, and HSE06 is a screened hybrid. A quadrupole coupling, as NMR sees it, is C_Q = eQV_zz/h, where V_zz is the largest principal value in size of the electric field gradient at the nucleus, with the atoms at rest and no spin. η is that tensor's asymmetry, from 0 to 1, and near 1 the sign of C_Q means little. Q is 2.85783 for ²H, −25.58 for ¹⁷O, 772 for ¹¹⁵In, 107 for ⁷¹Ga and 122 for ⁶⁷Zn, in mb (Pyykkö, Mol. Phys. 116, 1328, 2018), the last good to 8%. The cores are frozen, so their polarisation is left out. The atoms described are any H, any hydroxyl's O, the nearest metal to any H on metal and, where electrons are trapped, the nearby metal or pair of metals whose spheres gain most s electrons in r²SCAN. Beside an H, those must also match the metals that hold the electrons in our DFT code. If that leaves no O or no metal, the most changed one is added, which is that within 4 Å whose 1s level the defect moves most, up or down. In, Ga and Zn count as bonded to O within 2.65, 2.35 and 2.5 Å, and to H within 2.45, 2.2 and 2.25, and H to O within 1.3.", "film's_making": "The film is modelled by 6 cubic, periodic and stoichiometric cells of 168 atoms, with no surface and no hydrogen of their own. A learned potential cooled each from a melt, at 10 K/ps from 1,900 to 700 K, at no pressure. 2 more of this film's cells were dropped for beginning to crystallise. r²SCAN relaxed the cells to zero pressure, though a cube keeps a shear stress of about 1 GPa, and aged them: it put a vacancy (neutral, and +2) or a proton at each O, or a hydride beside each metal atom, relaxed, undid that and relaxed again, and kept any form that was over 0.04 eV lower with no O–O or metal–metal bond. A wider search can still find lower ones. A sputtered or ALD film isn't made so, and its structure may differ.", "known_errors": "Against PySCF's r²SCAN with all electrons in 11 small molecules, the gradients at In, Ga and Zn were on average 10 to 12% too small with the usual potentials, and 2 to 4% with semicore ones, which free the next s and p shells. With either they were about 4% too small at O, and 3% too large at H. In four cells of amorphous InGaZnO₄, semicore potentials raised In's by 10%, Ga's by 9% and Zn's by 4%. No value here is corrected for that. In five defects' cells with the usual potentials, a cutoff of 600 eV or four k-points moved an element's in r²SCAN by under 1% on average. No larger cell was tried, and no second code has repeated a film.", "lab_check": "Against seven measured couplings of Zn, Ga and O in crystalline oxides and hydroxides, r²SCAN's median miss was 20%, which misses our bar of 15%, LAK's 20% and HSE06's 18%. r²SCAN's were 20 to 26% too small at three Ga, 43% at the one Zn, and up to 17% too large at three O. With semicore potentials, which we tried afterwards, its median miss was 18%. We found none at In or H, or in a film.", "series": "Quadrupole couplings: single H atoms in oxygen vacancies in amorphous In–Ga–Zn oxide (In:Ga:Zn = 4:2:3)", "cell": {"name": "cell 3, site 149", "atoms_with_no_defect": "In32 Ga16 Zn24 O96", "side_Å": 13.0, "film's_density_g/cm³": 6.04}, "charge": "+1", "hydrogen_is": "H on metal", "metals_about_the_vacant_site_in_the_perfect_film": "InGaZn2", "atoms_within_4_Å_of_the_defect_or_described_below,_by_their_numbers_in_this_cell,_xyz_in_Å": "the vacant site: -0.77 0.06 0.01; H 167: 0.00 0.00 0.00; Zn 60: -0.08 0.70 1.54; Zn 69: 0.36 -0.79 -1.48; In 14: -1.41 -2.12 1.11; O 96: -0.95 -2.33 -0.96; O 121: -2.66 -0.30 -1.98; O 83: -0.91 -0.69 2.70; O 164: -3.22 -0.82 1.04; O 92: 1.68 1.55 1.76; O 103: -1.25 2.21 1.89; Ga 44: -3.63 0.19 -0.52; O 165: 0.53 0.42 -2.94; O 135: 1.78 -2.07 -1.86; O 108: 0.48 -3.01 1.40; Zn 55: -1.15 1.36 -3.06; O 77: -3.61 1.99 -0.21; O 137: 3.36 -0.89 0.44; In 21: -1.84 3.39 0.19; O 158: -0.62 3.09 -1.94; Zn 64: -2.86 -0.39 3.03; In 5: 2.36 -2.25 1.75; In 19: 3.46 1.23 0.66; In 8: 0.76 -3.70 -0.79; In 30: -2.63 -2.44 -2.31", "about_this_form": ["The perfect film here is a lower form of the cell, to which the search for this defect led."], "nuclei": [{"nucleus": "²H of atom 167", "is": "an H on metal", "neighbours_(and_how_many_O_each_metal_has)": "Zn at 1.70 Å (3 O), Zn at 1.71 Å (3 O); nearest O at 2.70 and 2.88 Å", "C_Q_MHz": {"r²SCAN": 0.079, "LAK": 0.081, "HSE06": 0.082}, "η": {"r²SCAN": 0.05, "LAK": 0.06, "HSE06": 0.05}}, {"nucleus": "¹⁷O of atom 96", "is": "the most changed O within 4 Å", "neighbours_(and_how_many_O_each_metal_has)": "Zn at 2.09 Å (3 O), In at 2.12 Å (5 O), In at 2.15 Å (6 O), In at 2.20 Å (6 O)", "from_the_defect_Å": 2.58, "in_the_perfect_film": "Zn at 2.06 Å (4 O), In at 2.12 Å (6 O), In at 2.15 Å (6 O), In at 2.15 Å (6 O)", "moved_from_there_Å": 0.13, "in_the_perfect_film_in_r²SCAN": {"C_Q_MHz": 2.13, "η": 0.28}, "C_Q_MHz": {"r²SCAN": 2.04, "LAK": 1.94, "HSE06": 2.16}, "η": {"r²SCAN": 0.65, "LAK": 0.73, "HSE06": 0.57}}, {"nucleus": "⁶⁷Zn of atom 60", "is": "the nearest metal to an H on metal", "neighbours": "O at 1.94, 1.97 and 1.99 Å; H at 1.70 Å; nearest metal In at 2.97 Å", "from_the_defect_Å": 1.7, "in_the_perfect_film": "O at 1.95, 1.95, 1.97 and 1.97 Å; nearest metal In at 2.93 Å", "moved_from_there_Å": 0.19, "in_the_perfect_film_in_r²SCAN": {"C_Q_MHz": -11.0, "η": 0.61}, "C_Q_MHz": {"r²SCAN": 16.7, "LAK": 16.8, "HSE06": 17.0}, "η": {"r²SCAN": 0.15, "LAK": 0.15, "HSE06": 0.14}}], "other_atoms_within_4_Å": {"columns": "the atom (and its neighbours), its distance from the defect in Å, C_Q in MHz in the perfect film in r²SCAN, the same here in r²SCAN, LAK and HSE06, and η here in r²SCAN", "rows": ["Zn 69 (3 O and 1 H, was 4 O) 1.71 36.4 28.3 28.8 28.9 0.27", "In 14 (5 O, was 6 O) 2.51 174 -167 -165 -177 0.90", "O 121 (In2GaZn, was In2Ga) 2.76 -4.25 -3.24 -3.16 -3.29 0.11", "O 83 (In2Zn2) 2.79 2.92 3.13 2.99 3.22 0.80", "O 164 (InGa2Zn) 2.79 2.34 2.26 2.12 2.38 0.70", "O 92 (In3Zn) 2.88 -2.51 -2.30 -2.09 -2.47 0.93", "O 103 (In3Zn) 2.90 2.93 3.16 3.03 3.26 0.59", "Ga 44 (4 O) 2.91 13.0 19.4 19.5 20.1 0.55", "O 165 (InZn2) 3.02 4.26 4.37 4.03 4.59 0.91", "O 135 (In3Zn) 3.31 -2.09 -2.02 -1.87 -2.10 0.91", "O 108 (In3Zn) 3.35 2.03 2.21 2.10 -2.32 0.92", "Zn 55 (5 O, was 4 O) 3.36 46.7 43.3 44.4 43.6 0.51", "O 77 (In2GaZn) 3.44 3.13 -2.98 -2.79 -3.13 0.42", "O 137 (In3) 3.50 5.61 5.71 5.24 6.05 0.25", "In 21 (6 O) 3.51 146 170 166 181 0.56", "O 158 (In2GaZn) 3.61 -2.63 -2.60 -2.56 -2.67 0.87", "Zn 64 (4 O) 3.69 24.5 25.0 25.4 25.5 0.65", "In 5 (5 O) 3.70 -144 148 146 156 0.94", "In 19 (5 O) 3.73 195 206 203 217 0.21", "In 8 (6 O) 3.86 -160 -189 -187 -201 0.49", "In 30 (6 O) 3.87 -157 -155 -154 -165 0.81"]}, "run_times": ["r²SCAN ground state, with core levels and field gradients, in VASP, 2 runs (168 atoms): 481 to 633 s each on 16 vCPUs (AMD EPYC, Intel Xeon).", "LAK ground state, with core levels and field gradients, in VASP (168 atoms): 1,116 s on 16 vCPUs (AMD EPYC).", "HSE06 ground state, with core levels and field gradients, in VASP (168 atoms): 2,875 s on 16 vCPUs (AMD EPYC)."]}